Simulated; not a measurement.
{"formula": "WPt12Zn3", "space_group": "P4/mmm", "property": "relaxed structure and formation energy", "method": {"name": "r²SCAN", "program": "our DFT code", "known_error": "On alloys and other crystals with few anions or none in our tests, it missed measured formation enthalpies by 0.05 eV per atom and volumes by 1.5% on average. Its competing phases and elements may have used any of our builds. Put on one zero, their energies agreed within 0.13 meV per atom in nine of ten, but about one magnetic run in fifty ended in another state."}, "notes": ["A learned potential took the relaxation's first steps, and DFT finished it. No distortion of lower symmetry was looked for, except any that an order of spins or orbitals brings, so the crystal may be unstable against one.", "The values with spin–orbit coupling rest on a further run, with no atom moved. All the others leave it out. In our tests on six compounds, our DFT code and VASP differed by 0.01 eV per atom on average in the coupling's effect on the formation energy.", "The hull is built from a list of measured and predicted phases of these elements, in the same method. Most of those were relaxed by a learned potential and then loosely by DFT, which in a few left the potential's cell as it was.", "In our tests the cohesive energies of 22 transition metals missed by 0.4 eV per atom on average, and a compound carries its elements' errors in proportion.", "The states at the Fermi level are averaged over about 0.1 eV.", "A label such as Pt1 counts that element's sites, in the structure's order.", "The formation energy is relative to bcc W, fcc Pt and hcp Zn.", "Our list of phases has no other structure of this formula, so none was compared."], "structure": {"cell": {"a": 3.911, "c": 15.595}, "sites": [["W", "1a", 0, 0, 0], ["Pt", "1c", 0.5, 0.5, 0], ["Pt", "1d", 0.5, 0.5, 0.5], ["Pt", "2h", 0.5, 0.5, 0.2496], ["Pt", "4i", 0, 0.5, 0.123], ["Pt", "4i", 0, 0.5, 0.3759], ["Zn", "1b", 0, 0, 0.5], ["Zn", "2g", 0, 0, 0.2557]], "relaxed_in": "r²SCAN", "before_relaxation": {"source": "a calculated one from the Alexandria database", "space_group": "P4/mmm", "cell": {"a": 3.946, "c": 15.715}, "sites": [["W", "1a", 0, 0, 0], ["Pt", "1c", 0.5, 0.5, 0], ["Pt", "1d", 0.5, 0.5, 0.5], ["Pt", "2h", 0.5, 0.5, 0.2496], ["Pt", "4i", 0, 0.5, 0.1228], ["Pt", "4i", 0, 0.5, 0.3758], ["Zn", "1b", 0, 0, 0.5], ["Zn", "2g", 0, 0, 0.2553]]}}, "values": {"formation_energy_eV_per_atom": -0.365, "energy_above_hull_meV_per_atom": 3, "cohesive_energy_eV_per_atom": 5.4, "band_gap_eV": 0.0, "states_at_fermi_level_per_eV_per_atom": 0.79, "unenhanced_sommerfeld_coefficient_mJ_per_K2_per_mol_of_atoms": 1.86, "density_g_per_cm3": 18.94, "volume_Å3_per_atom": 14.91, "magnetic_order": "none", "formation_energy_with_spin_orbit_eV_per_atom": -0.34, "band_gap_with_spin_orbit_eV": 0.0, "states_at_fermi_level_with_spin_orbit_per_eV_per_atom": 0.8, "dimensions_of_bonding": 3, "is_polar": false, "nearest_neighbours_Å": {"Pt–Zn": 2.71, "Pt–Pt": 2.74, "W–Pt": 2.74}, "neighbours": {"W": "12 Pt (8 at 2.74 and 4 at 2.77 Å) [cuboctahedron]", "Pt1": "8 Pt at 2.74 Å and 4 W at 2.77 Å [cuboctahedron]", "Pt2": "8 Pt at 2.75 Å and 4 Zn at 2.77 Å [cuboctahedron]", "Pt3": "4 Zn at 2.77 Å and 8 Pt (4 at 2.77 and 4 at 2.78 Å) [cuboctahedron]", "Pt4": "2 W at 2.74 Å, 8 Pt (2 at 2.74, 4 at 2.77 and 2 at 2.78 Å) and 2 Zn at 2.85 Å [cuboctahedron]", "Pt5": "4 Zn (2 at 2.71 and 2 at 2.75 Å) and 8 Pt (2 at 2.75 and 6 at 2.77 Å) [cuboctahedron]", "Zn1 and Zn2": "12 Pt at 2.71 to 2.85 Å [cuboctahedron]"}, "shortest_distances_of_other_pairs_Å": {"Zn–Zn": 3.81, "W–W": 3.91, "W–Zn": 3.99}, "lowest_mixture_of_other_formulas": [{"formula": "WPt9Zn2", "space_group": "P4/mmm", "share_of_atoms": 0.75, "formation_energy_eV_per_atom": -0.37, "structure_is_from": "Alexandria"}, {"formula": "Pt3Zn", "space_group": "Pm-3m", "share_of_atoms": 0.25, "formation_energy_eV_per_atom": -0.364, "structure_is_from": "the Materials Project"}], "energy_above_that_mixture_meV_per_atom": 3}, "notes_on_the_results": {"notes": ["The relaxed crystal is itself among the listed phases, one from Alexandria.", "No lower state came from starting with parallel or opposed spins. The first, coarse run had moments, which died in the relaxation."]}, "run_times": {"relaxation_and_ground_state": ["The learned potential PET-MAD, first guess at the structure, which DFT may not use (16 atoms): 12 s on 4 vCPUs (AMD EPYC).", "Our DFT code, r²SCAN single point, 2 runs (16 atoms): 23 s (32 k-points, spin-polarised) and 25 s (243 k-points, light settings) on 4 vCPUs (Intel Xeon).", "Our DFT code, r²SCAN single point, 12 runs (16 atoms): from 9 s to 36 s (both of those: 243 k-points, spin-polarised, light settings) on 16 vCPUs, summing to 3.1 min.", "Our DFT code, r²SCAN relaxation, 2 runs (16 atoms, 196 k-points, spin-polarised, 4 steps): 18 to 33 s each on 16 vCPUs (Intel Xeon).", "Our DFT code, r²SCAN single point with band energies (16 atoms, 196 k-points, bands at 111 k-points): 15 s on 16 vCPUs (Intel Xeon).", "Our DFT code, r²SCAN single point with density of states (16 atoms, 98 k-points, 784-point k-mesh for the density of states): 11 s on 16 vCPUs (Intel Xeon).", "Our DFT code, r²SCAN+SOC single point with density of states (16 atoms, 98 k-points, 784-point k-mesh for the density of states): 43 s on 16 vCPUs (Intel Xeon).", "Together these used 86 vCPU-minutes."]}}